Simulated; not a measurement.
{"formula": "Nd2Ni2Al", "space_group": "Immm", "property": "Bader charges", "method": {"name": "r²SCAN, with Bader's analysis of the density", "program": "our DFT code", "known_error": "In our tests on ten compounds of lanthanides with 4f in the core, our DFT code's charge on the lanthanide was 0.03 to 0.08 e higher than VASP's, and no other element's differed by more."}, "notes": ["A Bader charge is not an oxidation state: in a salt it's usually smaller, and in an alloy it also counts how the atoms share the space.", "Our own script averages the atoms' charges, and gives any maximum of the density on a bond between two like atoms of a non-metal or metalloid to those atoms.", "Electrons between the atoms, as in an electride, count as an atom's unless the density has a maximum there.", "The remaining notes are on the crystal's structure and ground state.", "Nd is calculated as trivalent, with its 4f electrons held in the core, so their moment and levels are left out. Its PAW file is pslibrary's, regenerated with an added f projector that was set by agreement with VASP."], "values": {"mean_charges_e": {"Nd": 1.21, "Ni": -1.35, "Al": 0.28}, "mean_basin_volumes_Å3": {"Nd": 21.1, "Ni": 20.5, "Al": 17.0}}, "structure": {"cell": {"a": 4.252, "b": 5.459, "c": 8.619}, "sites": [["Nd", "4i", 0, 0, 0.2997], ["Ni", "4g", 0, 0.2578, 0], ["Al", "2b", 0, 0.5, 0.5]], "relaxed_in": "r²SCAN", "starting_structure": "a calculated one from the Materials Project"}, "ground_state": {"method": "r²SCAN", "program": "our DFT code", "energy_above_hull_meV_per_atom": 3, "magnetic_order_without_4f_moments": "none"}, "run_times": {"this_property": ["Our DFT code, r²SCAN single point with Bader charges (5 atoms, 864 k-points): 18 s on 4 vCPUs (AMD EPYC)."]}}